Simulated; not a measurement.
{"film": "amorphous In–Ga oxide (In:Ga = 2:1)", "defect": "none", "method": "Plane-wave PAW DFT in VASP 6.6.1, with the potentials In_d, Ga_d_GW, Zn, O and H, at 450 eV, in a periodic amorphous cell of about 72 metal atoms, made self-consistent at the one k-point (¼, ¼, ¼). Each run begins with a rough one in PBEsol, which in a charged cell gives a BRMIX warning, as it starts from neutral atoms. Every run is a single point at a structure that r²SCAN relaxed in our DFT code, in a cell that a learned potential had quenched. The O K edge is the absorption of X-rays by one O's 1s electron, in the dipole approximation, as the mean of three polarisations. The cell is made self-consistent, without spin, with a whole 1s electron or half of one taken from that O and from the cell, in the meta-GGA r²SCAN or LAK. With that density held, the empty levels are found at four special k-points. A line's energy is its level, plus the cost in total energy of the whole hole in the same functional, plus one constant for each method, which puts crystalline ZnO's highest peak at 537.6 eV, the median of seven published spectra, which span 1.1 eV. Lines are Gaussians, 1 eV wide at half height, and there are no vibrations or excitations of a second electron. Everything is for 528 to 548 eV. The edge is where the cross-section first reaches 0.25 Mb, the mean energy is weighted by it, and a peak is a maximum that stands out by 3% of the highest. An initial-state shift is the depth of r²SCAN's 1s level with no hole, less the mean in the perfect cell. The O were drawn at random. In, Ga and Zn count as bonded to O within 2.65, 2.35 and 2.5 Å, and to H within 2.45, 2.2 and 2.25, and H to O within 1.3.", "film's_making": "The film is modelled by 8 cubic, periodic and stoichiometric cells of 180 atoms, with no surface and no hydrogen of their own. A learned potential cooled each from a melt, at 10 K/ps from 1,900 to 700 K, at no pressure. r²SCAN relaxed the cells to zero pressure, though a cube keeps a shear stress of about 1 GPa, and aged them: it put a vacancy (neutral, and +2) or a proton at each O, or a hydride beside each metal atom, relaxed, undid that and relaxed again, and kept any form that was over 0.04 eV lower with no O–O or metal–metal bond. A wider search can still find lower ones. A sputtered or ALD film isn't made so, and its structure may differ.", "known_errors": "At three sites in r²SCAN with a whole hole, a 3×3×3 mesh in place of the four k-points changed the cross-section by 1% on average, and moved the edge and peaks by at most 0.1 eV, though a faint peak can come or go. No larger cell was tried, and no second code has repeated a spectrum.", "lab_check": "Six measured peaks of crystalline β-Ga₂O₃, In₂O₃ and Mg(OH)₂ were compared with our nearest ones. On the scale that we had fixed beforehand, from the highest peaks of ZnO and MgO, r²SCAN's with a whole hole were 1.0 eV off on average, or 30% of the peaks' spacing, which misses our bar of 15%. That matched different peaks of MgO, so after seeing the spectra we set the scale here on ZnO alone. On it the miss is 0.5 eV (15%) with a whole hole in either functional, which is no fresh test. Half a hole does as well on the oxides, but gives no separate first peak in the hydroxide. The heights weren't checked, and we found no measured spectrum of a film like these or of a defect.", "series": "O K edges: perfect cells of amorphous In–Ga oxide (In:Ga = 2:1)", "cell": {"name": "cell 7", "atoms": "In48 Ga24 O108", "side_Å": 13.21, "film's_density_g/cm³": 6.44}, "atoms": [{"O": "atom 79", "neighbours_(and_how_many_O_each_metal_has)": "Ga at 1.88 Å (5 O), Ga at 1.91 Å (5 O), In at 2.20 Å (6 O), In at 2.46 Å (6 O)", "initial-state_shift_in_r²SCAN_eV": -0.33, "cross-section_in_Mb_at_every_0.5_eV_from_528_eV": {"r²SCAN, whole hole": "0.00 0.00 0.00 0.00 0.00 0.01 0.03 0.07 0.14 0.27 0.52 0.88 1.20 1.19 0.89 0.70 0.67 0.66 0.64 0.60 0.63 0.71 0.72 0.67 0.58 0.54 0.58 0.63 0.64 0.61 0.52 0.42 0.39 0.38 0.36 0.37 0.39 0.37 0.36 0.39 0.40"}, "peaks_in_eV_(and_Mb)": {"r²SCAN, whole hole": "534.2 (1.25), 538.8 (0.73), 541.9 (0.64)", "r²SCAN, half a hole": "534.4 (1.10), 539.1 (0.84), 542.1 (0.80)", "LAK, whole hole": "534.2 (1.21), 538.7 (0.69), 542.2 (0.62)"}, "edge_eV": {"r²SCAN, whole hole": 532.43, "r²SCAN, half a hole": 532.43, "LAK, whole hole": 532.43}, "mean_energy_eV": {"r²SCAN, whole hole": 538.95, "r²SCAN, half a hole": 539.25, "LAK, whole hole": 538.95}}, {"O": "atom 104", "neighbours_(and_how_many_O_each_metal_has)": "In at 2.13 Å (6 O), In at 2.13 Å (6 O), In at 2.14 Å (5 O), In at 2.45 Å (6 O)", "initial-state_shift_in_r²SCAN_eV": 0.01, "cross-section_in_Mb_at_every_0.5_eV_from_528_eV": {"r²SCAN, whole hole": "0.00 0.00 0.00 0.00 0.00 0.02 0.07 0.22 0.45 0.71 1.02 1.12 0.87 0.68 0.66 0.62 0.65 0.71 0.67 0.56 0.60 0.77 0.73 0.54 0.48 0.47 0.44 0.41 0.35 0.28 0.24 0.26 0.31 0.37 0.39 0.39 0.41 0.40 0.38 0.39 0.44"}, "peaks_in_eV_(and_Mb)": {"r²SCAN, whole hole": "533.3 (1.13), 536.5 (0.71), 538.7 (0.79)", "r²SCAN, half a hole": "533.4 (1.15), 538.4 (0.95), 545.6 (0.45)", "LAK, whole hole": "533.3 (1.11), 536.5 (0.67), 538.7 (0.74)"}, "edge_eV": {"r²SCAN, whole hole": 531.58, "r²SCAN, half a hole": 531.38, "LAK, whole hole": 531.55}, "mean_energy_eV": {"r²SCAN, whole hole": 538.38, "r²SCAN, half a hole": 538.45, "LAK, whole hole": 538.38}}, {"O": "atom 178", "neighbours_(and_how_many_O_each_metal_has)": "In at 2.00 Å (5 O), In at 2.09 Å (5 O), In at 2.13 Å (6 O)", "initial-state_shift_in_r²SCAN_eV": -0.58, "cross-section_in_Mb_at_every_0.5_eV_from_528_eV": {"r²SCAN, whole hole": "0.00 0.00 0.00 0.01 0.03 0.09 0.16 0.26 0.42 0.64 0.89 0.93 0.79 0.66 0.61 0.60 0.62 0.68 0.68 0.72 0.75 0.72 0.70 0.66 0.57 0.48 0.43 0.39 0.35 0.32 0.29 0.28 0.30 0.33 0.37 0.41 0.40 0.40 0.41 0.42 0.42"}, "peaks_in_eV_(and_Mb)": {"r²SCAN, whole hole": "533.3 (0.95), 537.9 (0.75)", "r²SCAN, half a hole": "533.6 (0.89), 538.2 (0.90)", "LAK, whole hole": "533.3 (0.95), 537.9 (0.74)"}, "edge_eV": {"r²SCAN, whole hole": 531.44, "r²SCAN, half a hole": 531.37, "LAK, whole hole": 531.44}, "mean_energy_eV": {"r²SCAN, whole hole": 538.47, "r²SCAN, half a hole": 538.63, "LAK, whole hole": 538.45}}, {"O": "atom 153", "neighbours_(and_how_many_O_each_metal_has)": "In at 2.06 Å (6 O), In at 2.06 Å (7 O), In at 2.08 Å (6 O)", "initial-state_shift_in_r²SCAN_eV": -0.58, "cross-section_in_Mb_at_every_0.5_eV_from_528_eV": {"r²SCAN, whole hole": "0.00 0.00 0.00 0.00 0.01 0.05 0.14 0.29 0.54 0.84 0.97 0.77 0.54 0.54 0.66 0.66 0.61 0.57 0.61 0.68 0.67 0.70 0.70 0.63 0.58 0.57 0.54 0.47 0.44 0.43 0.41 0.38 0.39 0.37 0.32 0.31 0.32 0.34 0.35 0.33 0.31"}, "peaks_in_eV_(and_Mb)": {"r²SCAN, whole hole": "532.9 (0.97), 535.2 (0.68), 538.8 (0.71), 546.9 (0.35)", "r²SCAN, half a hole": "532.9 (0.90), 534.8 (0.75), 537.2 (0.78), 538.7 (0.82), 546.4 (0.41)", "LAK, whole hole": "532.9 (0.94), 535.2 (0.68), 538.8 (0.69), 546.9 (0.34)"}, "edge_eV": {"r²SCAN, whole hole": 531.39, "r²SCAN, half a hole": 531.29, "LAK, whole hole": 531.39}, "mean_energy_eV": {"r²SCAN, whole hole": 538.46, "r²SCAN, half a hole": 538.62, "LAK, whole hole": 538.44}}, {"O": "atom 121", "neighbours_(and_how_many_O_each_metal_has)": "Ga at 1.91 Å (4 O), Ga at 1.98 Å (5 O), In at 2.28 Å (6 O), In at 2.32 Å (6 O)", "initial-state_shift_in_r²SCAN_eV": 0.69, "cross-section_in_Mb_at_every_0.5_eV_from_528_eV": {"r²SCAN, whole hole": "0.00 0.00 0.00 0.00 0.00 0.00 0.00 0.02 0.07 0.18 0.41 0.77 1.18 1.39 1.29 1.12 0.97 0.76 0.73 0.78 0.77 0.77 0.79 0.69 0.57 0.53 0.49 0.38 0.31 0.28 0.25 0.24 0.25 0.25 0.24 0.24 0.28 0.33 0.34 0.32 0.32"}, "peaks_in_eV_(and_Mb)": {"r²SCAN, whole hole": "534.5 (1.39), 538.8 (0.79)", "r²SCAN, half a hole": "535.2 (1.35), 537.2 (0.98), 538.9 (1.06)", "LAK, whole hole": "534.6 (1.39), 538.9 (0.74)"}, "edge_eV": {"r²SCAN, whole hole": 532.68, "r²SCAN, half a hole": 532.64, "LAK, whole hole": 532.69}, "mean_energy_eV": {"r²SCAN, whole hole": 538.25, "r²SCAN, half a hole": 538.57, "LAK, whole hole": 538.23}}, {"O": "atom 144", "neighbours_(and_how_many_O_each_metal_has)": "Ga at 1.85 Å (4 O), In at 2.22 Å (6 O), In at 2.33 Å (6 O), In at 2.38 Å (6 O)", "initial-state_shift_in_r²SCAN_eV": 0.63, "cross-section_in_Mb_at_every_0.5_eV_from_528_eV": {"r²SCAN, whole hole": "0.00 0.00 0.00 0.00 0.00 0.01 0.04 0.11 0.27 0.52 0.85 1.16 1.36 1.30 1.02 0.71 0.57 0.61 0.72 0.68 0.56 0.53 0.50 0.45 0.45 0.47 0.44 0.42 0.41 0.40 0.38 0.35 0.32 0.32 0.32 0.30 0.26 0.28 0.33 0.33 0.35"}, "peaks_in_eV_(and_Mb)": {"r²SCAN, whole hole": "534.1 (1.37), 537.1 (0.73)", "r²SCAN, half a hole": "534.2 (1.35), 537.0 (0.94)", "LAK, whole hole": "534.1 (1.34), 537.1 (0.68)"}, "edge_eV": {"r²SCAN, whole hole": 531.95, "r²SCAN, half a hole": 531.88, "LAK, whole hole": 531.95}, "mean_energy_eV": {"r²SCAN, whole hole": 538.09, "r²SCAN, half a hole": 538.26, "LAK, whole hole": 538.07}}, {"O": "atom 132", "neighbours_(and_how_many_O_each_metal_has)": "In at 2.17 Å (5 O), In at 2.18 Å (6 O), In at 2.18 Å (5 O), In at 2.29 Å (6 O)", "initial-state_shift_in_r²SCAN_eV": 0.38, "cross-section_in_Mb_at_every_0.5_eV_from_528_eV": {"r²SCAN, whole hole": "0.00 0.00 0.00 0.00 0.00 0.01 0.04 0.15 0.35 0.66 1.12 1.41 1.09 0.63 0.44 0.42 0.46 0.61 0.80 0.88 0.85 0.80 0.75 0.69 0.58 0.51 0.51 0.47 0.38 0.29 0.22 0.21 0.23 0.25 0.25 0.24 0.25 0.27 0.29 0.31 0.32"}, "peaks_in_eV_(and_Mb)": {"r²SCAN, whole hole": "533.5 (1.41), 537.5 (0.88)", "r²SCAN, half a hole": "533.5 (1.49), 537.6 (1.01)", "LAK, whole hole": "533.4 (1.35), 537.5 (0.82)"}, "edge_eV": {"r²SCAN, whole hole": 531.77, "r²SCAN, half a hole": 531.64, "LAK, whole hole": 531.73}, "mean_energy_eV": {"r²SCAN, whole hole": 538.0, "r²SCAN, half a hole": 538.14, "LAK, whole hole": 538.01}}, {"O": "atom 102", "neighbours_(and_how_many_O_each_metal_has)": "Ga at 1.95 Å (5 O), In at 2.13 Å (6 O), In at 2.16 Å (6 O), In at 2.22 Å (6 O)", "initial-state_shift_in_r²SCAN_eV": 0.19, "cross-section_in_Mb_at_every_0.5_eV_from_528_eV": {"r²SCAN, whole hole": "0.00 0.00 0.00 0.00 0.00 0.01 0.04 0.12 0.31 0.62 0.79 0.83 0.94 0.90 0.77 0.66 0.55 0.50 0.53 0.63 0.73 0.74 0.63 0.55 0.59 0.69 0.82 0.80 0.67 0.49 0.37 0.35 0.36 0.35 0.33 0.31 0.31 0.31 0.32 0.34 0.36"}, "peaks_in_eV_(and_Mb)": {"r²SCAN, whole hole": "534.1 (0.95), 538.3 (0.75), 541.2 (0.84)", "r²SCAN, half a hole": "534.8 (0.93), 538.1 (0.91), 541.5 (1.04)", "LAK, whole hole": "534.2 (0.94), 538.2 (0.71), 541.2 (0.78)"}, "edge_eV": {"r²SCAN, whole hole": 531.88, "r²SCAN, half a hole": 531.74, "LAK, whole hole": 531.85}, "mean_energy_eV": {"r²SCAN, whole hole": 538.72, "r²SCAN, half a hole": 538.91, "LAK, whole hole": 538.73}}], "mean_spectrum_of_those_atoms": {"cross-section_in_Mb_at_every_0.5_eV_from_528_eV": {"r²SCAN, whole hole": "0.00 0.00 0.00 0.00 0.01 0.02 0.06 0.15 0.32 0.55 0.82 0.99 1.00 0.91 0.79 0.69 0.64 0.64 0.67 0.69 0.70 0.72 0.69 0.61 0.55 0.53 0.53 0.50 0.44 0.39 0.34 0.31 0.32 0.33 0.32 0.32 0.33 0.34 0.35 0.35 0.36", "r²SCAN, half a hole": "0.00 0.00 0.00 0.01 0.02 0.05 0.10 0.20 0.33 0.54 0.78 0.96 0.99 0.96 0.91 0.83 0.77 0.77 0.80 0.82 0.85 0.88 0.83 0.77 0.72 0.69 0.66 0.63 0.56 0.48 0.42 0.40 0.40 0.38 0.38 0.38 0.38 0.39 0.39 0.39 0.40", "LAK, whole hole": "0.00 0.00 0.00 0.00 0.01 0.03 0.07 0.16 0.32 0.55 0.81 0.97 0.98 0.90 0.79 0.68 0.63 0.62 0.64 0.65 0.66 0.68 0.65 0.58 0.52 0.50 0.51 0.48 0.44 0.39 0.34 0.31 0.32 0.33 0.32 0.32 0.32 0.33 0.34 0.35 0.36"}, "peaks_in_eV_(and_Mb)": {"r²SCAN, whole hole": "533.8 (1.01), 538.5 (0.72)", "r²SCAN, half a hole": "533.8 (0.99), 538.4 (0.88)", "LAK, whole hole": "533.8 (0.99), 538.5 (0.68)"}, "edge_eV": {"r²SCAN, whole hole": 531.82, "r²SCAN, half a hole": 531.72, "LAK, whole hole": 531.8}, "mean_energy_eV": {"r²SCAN, whole hole": 538.42, "r²SCAN, half a hole": 538.61, "LAK, whole hole": 538.41}}, "run_times": ["r²SCAN ground state, with core levels and field gradients, in VASP (180 atoms): 745 s on 16 vCPUs (AMD EPYC).", "r²SCAN single point with a core hole, and its absorption at that density, in VASP, 8 runs (180 atoms): 2,472 to 3,084 s each on 16 vCPUs (AMD EPYC, Intel Xeon).", "r²SCAN single point with half a core hole, and its absorption at that density, in VASP, 8 runs (180 atoms): 2,390 to 3,629 s each on 16 vCPUs (AMD EPYC, Intel Xeon).", "LAK single point with a core hole, and its absorption at that density, in VASP, 8 runs (180 atoms): 2,590 to 4,105 s each on 16 vCPUs (AMD EPYC, Intel Xeon).", "LAK ground state, with core levels and field gradients, in VASP (180 atoms): 754 s on 16 vCPUs (AMD EPYC)."]}